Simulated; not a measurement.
{"formula": "CdPuO2(TeO3)2", "space_group": "C2/m", "property": "one free layer's structure and bands, and the energy to peel it off the crystal", "method": {"name": "r²SCAN+rVV10, with HSE06 for the gap that is marked so", "program": "dft", "known_error": "Layers with moments or a Hubbard U are all but untested against measurement, and in our tests of r²SCAN+rVV10 on others its exfoliation energies lay within the wide scatter of measurements for three crystals and 35% under the one measurement for a fourth, the gaps of 11 monolayers were on average a fifth narrower than tunnelling spectra give on a substrate (which itself narrows them), and the ionisation energies of three dichalcogenides were within 0.15 eV of the usual values on a substrate, so that with the narrow gaps their affinities came out 0.4 to 0.6 eV too large, while wide-gap BN's ionisation energy was 1.5 eV too small. Those tests were all without HSE06."}, "notes": ["X lies along the layer's a, and Y along its b.", "The f electrons may fill other orbitals in each run in HSE06 or with spin–orbit coupling, which isn't checked, so those gaps are less sure.", "The layer's other figures leave out spin–orbit coupling.", "The free layer keeps the order of spins that it has within the crystal, and no other was tried.", "The shortest contact between the crystal's layers is Te–O.", "The layer was relaxed with about 14 Å of vacuum between its images, keeping its symmetry, and wasn't tested for distortions or unstable vibrations. Its cell is converged to about 0.3% by its stress, with any steps made between relaxations in fixed cells.", "The space group and the ground state are the bulk crystal's, as are the sizes of the errors in the later notes, though their warnings about the method hold for the layer too.", "The remaining notes are on the crystal's structure and ground state.", "A partly filled 5f shell has several states in r²SCAN, and a calculation can end in one that is up to 0.1 eV per atom above the lowest, with another gap and another ranking of the magnetic orders.", "r²SCAN puts the filled 5f levels of plutonium too high and the empty ones too low, so the real gap may be much wider than r²SCAN's, as it was by 1.5 to 2 eV in our tests of three dioxides.", "With spin–orbit coupling a gap in r²SCAN+rVV10 is usually too narrow, so it needn't be nearer the real one than the gap without.", "r²SCAN+rVV10 can choose the wrong magnetic order, or give one to a crystal that really has none."], "caution": "Some of these results are doubtful; see the notes after them.", "values": {"exfoliation_energy_meV_per_Å2": 36.3, "exfoliation_energy_meV_per_atom": 91, "layer_band_gap_eV": 1.62, "layer_gap_is_direct": false, "layer_least_direct_gap_within_one_spin_eV": 1.8, "layer_valence_top_at": "X", "layer_conduction_bottom_at": "S", "layer_band_gap_hse06_eV": 3.2, "layer_band_gap_with_spin_orbit_eV": 1.17, "layer_ionisation_energy_eV": 5.7, "layer_electron_affinity_eV": 4.09, "layer_magnetic_order": "ferromagnetic", "layer_net_moment_μB_per_formula_unit": 2.0, "layer_thickness_between_outermost_nuclei_Å": 4.7, "layer_strain_when_freed_percent": {"least": -0.4, "greatest": 2.0}, "layer_spacing_in_the_crystal_Å": 6.1, "shortest_contact_between_layers_Å": 2.85}, "structure": {"free_layer": {"layer_group_in_its_standard_setting": "p2/m11", "cell": {"a": 5.011, "b": 6.1, "gamma": 90.0}, "columns": ["element", "x", "y", "height_Å", "moment_within_its_sphere_μB"], "atoms": [["Cd", 0.0, 0.5, 0.0, 0.0], ["Pu", 0.5, 0.0, 0.0, 1.63], ["Te", 0.5612, 0.5, -2.351, 0.0], ["Te", 0.4388, 0.5, 2.351, 0.0], ["O", 0.2042, 0.5, -1.965, 0.0], ["O", 0.6918, 0.2797, -1.2, -0.01], ["O", 0.6918, 0.7203, -1.2, -0.01], ["O", 0.2302, 0.0, -1.106, -0.1], ["O", 0.7698, 0.0, 1.106, -0.1], ["O", 0.3082, 0.2797, 1.2, -0.01], ["O", 0.3082, 0.7203, 1.2, -0.01], ["O", 0.7958, 0.5, 1.965, 0.0]], "relaxed_in": "r²SCAN+rVV10"}, "bulk_crystal": {"cell": {"a": 12.99, "b": 5.981, "c": 5.032, "beta": 110.18}, "sites": [["Cd", "2a", 0, 0, 0], ["Pu", "2d", 0, 0.5, 0.5], ["Te", "4i", 0.1992, 0, 0.7309], ["O", "4i", 0.1627, 0, 0.3423], ["O", "4i", 0.4157, 0, 0.7084], ["O", "8j", 0.1016, 0.223, 0.7755]], "relaxed_in": "r²SCAN+rVV10", "starting_structure": "a calculated one from the Alexandria database"}}, "ground_state": {"method": "r²SCAN+rVV10", "program": "dft", "energy_above_hull_meV_per_atom": 97, "magnetic_order": "ferromagnetic", "kind_of_order_is_decided_in_this_method": false}, "notes_on_the_results": {"notes": ["Where the edges lie is less sure than the gap, since other valleys may come close.", "In HSE06, by the DFT code, at the same positions and without spin–orbit coupling, the layer's gap is 3.20 eV. The crystal's gap in HSE06 is 2.71 eV.", "In the DFT code's r²SCAN+rVV10, the layer's gap is 1.17 eV with spin–orbit coupling and 1.62 eV without. The run with the coupling was started with the spins along the layer's normal.", "The layer keeps about the crystal's gap, which suggests that its f electrons fill the same orbitals. If they don't, the exfoliation energy may be far off.", "The remaining notes are on the crystal's structure and ground state.", "The ground state's moments on plutonium are the spins alone, without the orbital moments that spin–orbit coupling brings. The real moments on plutonium, and their order, may be quite different, or they may vanish.", "The magnetic order is undecided, since the lowest states are too close to rank with confidence."]}, "run_times": {"this_property": ["r²SCAN+rVV10 single point, 3 runs (12 atoms, 100 k-points, spin-polarised): 27 to 31 s each on 16 vCPUs (Intel Xeon), summing to 88 s.", "r²SCAN+rVV10 single point, 2 runs (12 atoms, 20 k-points, spin-polarised, cell with vacuum): 3.2 to 3.8 min each on 4 vCPUs (Intel Xeon).", "r²SCAN+rVV10 relaxation in a fixed cell, 4 runs (12 atoms, 20 k-points, spin-polarised, cell with vacuum): from 2.2 min (6 steps) to 3.8 min (7 steps) on 16 vCPUs (Intel Xeon), summing to 11 min.", "r²SCAN+rVV10 single point with band energies, 5 runs (12 atoms, spin-polarised, cell with vacuum): from 57 s (20 k-points, bands at 38 k-points) to 98 s (20 k-points, bands at 36 k-points) on 16 vCPUs (Intel Xeon), summing to 5.6 min.", "HSE06 single point with band energies, 4 runs (12 atoms, spin-polarised): from 3.2 min (48 k-points, bands at 4 k-points) to 9.4 min (12 k-points, bands at 6 k-points, cell with vacuum) on 16 vCPUs (Intel Xeon), summing to 24 min.", "PBEsol+U single point, 6 runs (12 atoms, spin-polarised): from 9 s (16 k-points) to 79 s (9 k-points, cell with vacuum) on 4 vCPUs, summing to 2.9 min.", "PBEsol+U search for the lowest filling of the orbitals, 2 runs (12 atoms, spin-polarised, light settings): 89 s (16 k-points) and 6.2 min (9 k-points, cell with vacuum) on 4 vCPUs (Intel Xeon).", "r²SCAN+rVV10+SOC single point with band energies, 2 runs (12 atoms, 12 k-points, cell with vacuum): 2.9 min (bands at 16 k-points) and 3.7 min (with a search for the band edges over many further k-points) on 16 vCPUs (Intel Xeon).", "Together these used 14 vCPU-hours."]}}